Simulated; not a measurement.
{"formula": "YNiAl4Ge2", "space_group": "R-3m", "property": "vacancy", "of": {"defect": "Y vacancy", "charge": 0}, "method": {"name": "r²SCAN supercell, relaxed in a fixed cell", "program": "dft", "known_error": "In 25 pure metals the vacancy's energy was 0.3 eV from the measured one on average and up to 1.1 eV off; no alloy or metallic compound was checked, and of magnetic compounds only two oxides, whose O vacancies were 0.3 and 0.9 eV too high."}, "notes": ["It is in a supercell of 56 atoms that repeats every 10.8 Å.", "In the compound the chemical potential of Y is at most its element's, and wherever it is lower, the vacancy costs less by as much."], "values": {"formation_energy_with_its_atom_put_in_its_element_eV": 4.14, "the_same_with_no_atom_moved_eV": 4.27, "element_as": "hcp Y (space group P6_3/mmc, ferromagnetic in r²SCAN, unlike the real metal; the moments lower that metal by about 40 meV per Y atom)", "change_of_net_moment_muB": 0.0}, "structure": {"cell": {"a": 4.07, "c": 30.852}, "sites": [["Y", "3a", 0, 0, 0], ["Ni", "3b", 0, 0, 0.5], ["Al", "6c", 0, 0, 0.189], ["Al", "6c", 0, 0, 0.423], ["Ge", "6c", 0, 0, 0.2764]], "relaxed_in": "r²SCAN", "starting_structure": "a calculated one from the Open Quantum Materials Database"}, "ground_state": {"method": "r²SCAN", "program": "dft", "energy_above_hull_meV_per_atom": 0, "magnetic_order": "none"}, "notes_on_the_results": {"notes": ["Relaxing moves the nearest atoms: 6 Ge by 0.04 Å inwards.", "A learned potential (PET-OMat) gave DFT its first guess, and found no other low minimum by pushing the atoms around this vacancy."]}, "run_times": {"this_property": ["The learned potential PET-OMat, relaxations of a supercell with a vacancy (55 atoms, 1 defect position): 38 s on 16 vCPUs (AMD EPYC).", "r²SCAN relaxation in a fixed cell, 2 runs (3×3×3 k-mesh, 4 steps): 32 s (55 atoms) and 34 s (56 atoms) on 16 vCPUs (AMD EPYC).", "r²SCAN single point, 5 runs: from 24 s (55 atoms, 3×3×3 k-mesh) to 2.6 min (55 atoms, 180 k-points) on 16 vCPUs (AMD EPYC), summing to 5.2 min.", "r²SCAN single point (8 atoms, 189 k-points): 20 s on 4 vCPUs (AMD EPYC).", "Together these used 1.9 vCPU-hours.", "Its runs, timed or not, include those on the perfect crystal, but not any shared ones behind its element's energy."]}}